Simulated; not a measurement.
{"formula": "Ni7Ge2Si", "space_group": "I4/mmm", "property": "orbital make-up of the electronic states", "method": {"name": "r²SCAN, with Löwdin's projections of the states", "program": "our DFT code", "known_error": "In our tests on 61 crystals, our DFT code and VASP agreed within 0.05 eV on a centre and 1 point on a share nine times in ten, but another choice of orbitals often changes a share by 10 to 60% of itself, and typically moves a centre by 0.1 eV, or by 0.3 for an early metal's d and 0.7 for a metal's p."}, "notes": ["Our DFT code projects the states on free atoms' orbitals, made orthogonal by Löwdin's method, and our own script averages over energy, so counts and shares are approximate.", "A shell's centre is the mean energy of the middle 80% of its filled states, over all its element's atoms, and its marks are the means around their 10% and 90% points. Its count includes its share of the bonds, so a formally empty shell has one too.", "Energies are from the Fermi level, and states are counted down to −12 eV, or −17 for Ge 4s, Ge 4p and Si 3p. A shell may have gaps between its marks, so its centre is a mean and needn't be a level. Weight in a distant band can pull a mark far out, and the centre too.", "Densities of states are of both spins, and are converged to about 5%, except beside narrow peaks and in dips. Those at the Fermi level are averaged over about 0.1 eV, so beside a steep edge they take in its tail.", "The rest of the states lies in shells that aren't named, such as most elements' outer s, or in no orbital, as between the atoms. Most metals' empty p shells aren't projected on, so their neighbours' counts and shares take in part of that weight."], "values": {"filled_shells": {"Ni 3d": {"electrons_per_atom": 8.9, "centre_eV": -2.12, "lower_mark_eV": -4.0, "upper_mark_eV": -0.8}, "Ge 4s": {"electrons_per_atom": 1.5, "centre_eV": -9.83, "lower_mark_eV": -11.2, "upper_mark_eV": -5.2}, "Ge 4p": {"electrons_per_atom": 3.2, "centre_eV": -4.23, "lower_mark_eV": -6.2, "upper_mark_eV": -1.6}, "Si 3p": {"electrons_per_atom": 3.1, "centre_eV": -4.95, "lower_mark_eV": -7.0, "upper_mark_eV": -2.2}}, "states_at_the_fermi_level_per_eV_per_atom": 0.44, "mean_states_per_eV_per_atom_in_ranges_from_the_fermi_level": {"−1.5 to 0 eV": 1.46, "−0.3 to 0 eV": 0.48, "0 to 0.3 eV": 0.39, "0 to 1.5 eV": 0.43}, "shares_at_the_fermi_level_percent": {"Ni 3d": 67, "Ge 4p": 14, "Si 3p": 5, "Ge 4s": 3, "the rest": 11}, "states_at_the_fermi_level_per_eV_per_atom_of_its_element": {"Ni 3d": 0.42, "Ge 4s": 0.059, "Ge 4p": 0.3, "Si 3p": 0.24}}, "structure": {"cell": {"a": 3.629, "c": 18.283}, "sites": [["Ni", "2a", 0, 0, 0], ["Ni", "4d", 0, 0.5, 0.25], ["Ni", "8g", 0, 0.5, 0.0874], ["Ge", "4e", 0, 0, 0.1691], ["Si", "2b", 0, 0, 0.5]], "relaxed_in": "r²SCAN", "starting_structure": "a calculated one from the Alexandria database"}, "ground_state": {"method": "r²SCAN", "program": "our DFT code", "energy_above_hull_meV_per_atom": 90, "magnetic_order": "none"}, "notes_on_the_results": {"notes": ["Within 1.5 eV of the Fermi level the density of states, per eV and atom and averaged over about 0.1 eV, is highest (2.98) at the lower end of that range. Within 1.5 eV of the Fermi level it is lowest (0.36) at the upper end of that range."]}, "run_times": {"this_property": ["Our DFT code, r²SCAN single point with density of states (10 atoms, 10×10×10 k-mesh, 18×18×18 k-mesh for the density of states): 20 s on 16 vCPUs (AMD EPYC)."]}}